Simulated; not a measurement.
{"formula": "CaAu4In", "space_group": "Cmcm", "property": "orbital make-up of the electronic states", "method": {"name": "r²SCAN, with Löwdin's projections of the states", "program": "our DFT code", "known_error": "In our tests on 61 crystals, our DFT code and VASP agreed within 0.05 eV on a centre and 1 point on a share nine times in ten, but another choice of orbitals often changes a share by 10 to 60% of itself, and typically moves a centre by 0.1 eV, or by 0.3 for an early metal's d and 0.7 for a metal's p."}, "notes": ["Our DFT code projects the states on free atoms' orbitals, made orthogonal by Löwdin's method, and our own script averages over energy, so counts and shares are approximate.", "A shell's centre is the mean energy of the middle 80% of its filled states, over all its element's atoms, and its marks are the means around their 10% and 90% points. Its count includes its share of the bonds, so a formally empty shell has one too.", "Energies are from the Fermi level, and states are counted down to −12 eV, or −17 for In 5s and In 5p. A shell may have gaps between its marks, so its centre is a mean and needn't be a level. Weight in a distant band can pull a mark far out, and the centre too.", "Densities of states are of both spins, and are converged to about 5%, except beside narrow peaks and in dips. Those at the Fermi level are averaged over about 0.1 eV, so beside a steep edge they take in its tail.", "The empty d shell of Ca is projected on for the shares, and not for the counts.", "The d shell of Ca is wide enough to take in part of the neighbours' states, so its weight at the Fermi level can be too high.", "These states are calculated without spin–orbit coupling, which would split Au 5d and In 5p."], "caution": "Some of these results are doubtful; see the notes after them.", "structure": {"cell": {"a": 4.055, "b": 18.335, "c": 6.746}, "sites": [["Ca", "4c", 0, 0.403, 0.25], ["Au", "4a", 0, 0, 0], ["Au", "4c", 0, 0.5657, 0.25], ["Au", "8f", 0, 0.1554, 0.0445], ["In", "4c", 0, 0.741, 0.25]], "relaxed_in": "r²SCAN", "starting_structure": "a calculated one from the Alexandria database"}, "values": {"filled_shells": {"Au 5d": {"electrons_per_atom": 9.7, "centre_eV": -4.6, "lower_mark_eV": -6.1, "upper_mark_eV": -3.0}, "In 5s": {"electrons_per_atom": 1.5, "centre_eV": -5.43, "lower_mark_eV": -8.4, "upper_mark_eV": -1.1}, "In 5p": {"electrons_per_atom": 2.2, "centre_eV": -3.35, "lower_mark_eV": -6.9, "upper_mark_eV": -0.5}}, "states_at_the_fermi_level_per_eV_per_atom": 0.31, "mean_states_per_eV_per_atom_in_ranges_from_the_fermi_level": {"−1.5 to 0 eV": 0.31, "−0.3 to 0 eV": 0.31, "0 to 0.3 eV": 0.33, "0 to 1.5 eV": 0.35}, "shares_at_the_fermi_level_percent": {"In 5p": 24, "Au 5d": 14, "Ca 3d": 14, "In 5s": 7, "the rest": 41}, "states_at_the_fermi_level_per_eV_per_atom_of_its_element": {"Ca 3d": 0.26, "Au 5d": 0.066, "In 5s": 0.12, "In 5p": 0.43}}, "ground_state": {"method": "r²SCAN", "program": "our DFT code", "energy_above_hull_meV_per_atom": 44, "magnetic_order": "none"}, "notes_on_the_results": {"notes": ["Within 1.5 eV of the Fermi level the density of states, per eV and atom and averaged over about 0.1 eV, is highest (0.44) at +1.45 eV. Within 1.5 eV of the Fermi level it is lowest (0.28) at −0.55 eV.", "The rest of the states lies in shells that aren't named, such as most elements' outer s, or in no orbital, as between the atoms. At the Fermi level it is so large that the named shells are a poor description. Most metals' empty p shells aren't projected on, so their neighbours' counts and shares take in part of that weight."]}, "run_times": {"this_property": ["Our DFT code, r²SCAN single point with density of states, 2 runs (12 atoms, 486 k-points, 2,890-point k-mesh for the density of states): 55 s to 1.9 min each on 16 vCPUs.", "Of these, the runs added for the analysis of the shells (methods run: r²SCAN) used 31 vCPU-minutes.", "Of these, the runs added for the analysis of the Fermi level (methods run: r²SCAN) used 15 vCPU-minutes.", "A calculation may also rest on runs that weren't added for it."]}}